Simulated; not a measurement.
{"material": "amorphous Sb₂₅As₅Te₄₅S₂₅", "nominal_atomic_percent": {"As": 5.0, "S": 25.0, "Sb": 25.0, "Te": 45.0}, "how_its_cells_were_made": "A learned potential (a NEP) cooled 6 melts of about 100 atoms (starting temperature 1200 K) at 0.7 K/ps, under 0.3 GPa, and another, PET-MAD, annealed them. VASP, in r²SCAN+rVV10 without spin, then relaxed each glass's atoms and volume at 0 K. The melts were cooled under a load, which was chosen to bring six trial glasses near their measured densities. So fast a quench leaves more disorder than a real glass has, and the composition may really crystallise or unmix.", "cell": "Number 3 of 6. One cell's values scatter about the glass's.", "atoms_in_the_cell": {"As": 5, "S": 25, "Sb": 25, "Te": 45}, "structure": {"method": "A learned potential's quench, last relaxed in r²SCAN+rVV10 by our DFT code.", "cubic_cell_side_angstrom": 14.755, "positions_angstrom": {"As": [[9.07, 12.78, 8.19], [12.48, 10.34, 6.42], [14.27, 1.27, 9.87], [4.71, 6.49, 10.42], [2.52, 2.08, 6.01]], "S": [[11.38, 1.17, 3.52], [5.01, 13.84, 1.61], [5.7, 14.37, 13.05], [2.02, 14.41, 14.25], [12.69, 2.05, 11.33], [9.31, 13.21, 2.46], [10.05, 8.66, 10.45], [2.17, 4.47, 0.49], [11.19, 11.25, 0.26], [9.82, 8.66, 6.79], [9.43, 14.13, 13.04], [10.99, 12.01, 8.96], [11.32, 7.82, 3.31], [12.47, 5.98, 10.87], [13.95, 12.68, 1.38], [12.33, 5.77, 14.64], [5.39, 6.57, 14.62], [4.34, 3.15, 6.84], [2.2, 6.4, 7.92], [12.77, 13.33, 12.75], [12.88, 4.16, 2.99], [3.45, 0.57, 4.58], [5.25, 3.77, 2.12], [3.26, 11.79, 4.02], [2.22, 0.76, 7.96]], "Sb": [[11.47, 3.83, 10.17], [4.03, 12.94, 14.2], [3.77, 5.82, 6.1], [13.45, 6.53, 3.46], [5.53, 11.85, 3.11], [11.47, 3.06, 5.18], [3.22, 13.25, 5.99], [10.24, 10.93, 2.48], [7.97, 8.51, 9.16], [3.59, 2.46, 0.81], [3.56, 5.52, 12.78], [11.95, 13.74, 0.27], [3.5, 6.0, 1.99], [10.06, 6.83, 5.24], [11.41, 7.23, 8.95], [7.5, 13.82, 14.68], [14.67, 11.83, 13.17], [6.73, 4.54, 0.07], [1.05, 8.19, 6.65], [10.24, 7.04, 14.72], [1.3, 13.88, 1.85], [9.68, 11.81, 12.24], [3.55, 2.47, 9.25], [11.61, 3.62, 0.84], [9.74, 14.46, 4.59]], "Te": [[7.96, 9.46, 1.42], [8.01, 1.99, 7.71], [6.47, 13.44, 5.77], [13.08, 6.03, 6.17], [1.22, 7.61, 0.67], [3.03, 12.85, 10.86], [5.78, 9.34, 5.37], [1.79, 10.11, 1.63], [8.92, 5.46, 1.98], [4.48, 10.42, 11.19], [12.62, 12.84, 7.22], [13.8, 1.94, 14.65], [1.04, 4.55, 11.48], [7.41, 10.78, 13.64], [1.99, 4.7, 4.21], [7.46, 1.2, 3.52], [8.38, 1.71, 0.88], [7.67, 1.25, 10.45], [0.28, 13.25, 5.19], [4.53, 9.77, 1.25], [2.31, 10.56, 7.74], [6.51, 7.97, 11.63], [5.34, 0.29, 9.34], [6.24, 4.45, 9.95], [13.86, 1.79, 6.21], [13.32, 9.28, 12.85], [4.79, 2.94, 12.89], [4.83, 9.71, 8.24], [14.4, 3.46, 8.4], [8.24, 11.26, 6.08], [13.53, 9.22, 8.65], [0.39, 12.26, 10.41], [0.59, 8.11, 11.36], [7.47, 7.4, 3.76], [8.17, 5.7, 8.32], [3.26, 8.29, 4.55], [10.7, 1.4, 7.49], [8.02, 3.51, 4.89], [9.97, 3.2, 12.66], [14.47, 10.58, 4.68], [8.77, 5.69, 12.58], [2.74, 8.84, 12.99], [7.62, 11.86, 10.2], [0.37, 1.73, 2.32], [1.53, 1.78, 11.53]]}}, "density": {"method": "The volume that VASP's r²SCAN+rVV10 gave after the learned potential's quench.", "known_error": "It was about 4% under the measured density in 32 chalcogenide glasses and films.", "g_per_cm3": 5.15}, "thermal_conductivity": {"method": "Calculated by the harmonic theory of Allen and Feldman, in r²SCAN+rVV10 without spin, by our plane-wave PAW DFT code. That relaxed the cell's atoms again at its volume, to 0.003 eV/Å, and found its force constants by perturbation theory, at 300 eV and Γ. They were interpolated to 4×4×4 wavevectors. The long-ranged forces of the Born charges are left out in this cell, where the filled and empty levels at that k-point, which may be a defect's, lie within 0.5 eV, and the levels there are smeared by 0.05 eV. A mode's diffusivity sums its couplings to the others by the heat flux, and we gave that sum's delta function a Gaussian's standard deviation of 0.33 meV, which is four spacings of the lower half of the modes. The modes have Bose–Einstein statistics, and the structure is frozen at every temperature. Anharmonicity, the long free paths of sound waves, any electrons' heat and a film's interfaces are left out.", "known_error": "It usually reads low, and it failed its check on changes. For about 35 chalcogenide glasses and films at room temperature, it gave a median of about 0.75 of the measured value, and 0.6 to 1.15 for eight in ten. Most bulk selenides read about 0.7, as did Ge₂Sb₂Te₅, the best-measured film, while one laboratory's films and two Te-rich glasses mostly read high. It followed the changes among bulk Ge–Ga–Se glasses, but among like tellurides it did worse than assuming none. Other temperatures are unchecked, and many such glasses soften or crystallise below 600 K.", "at_300_k_w_per_m_k": 0.144, "along_x_y_and_z_at_300_k_w_per_m_k": [0.151, 0.136, 0.145], "by_temperature_w_per_m_k": {"100 K": 0.134, "150 K": 0.14, "200 K": 0.142, "250 K": 0.143, "300 K": 0.144, "400 K": 0.145, "500 K": 0.145, "600 K": 0.145}}, "run_times": ["r²SCAN+rVV10 relaxation, perturbation theory and Allen–Feldman sums in our DFT code (100 atoms): 956 s on 16 vCPUs (AMD EPYC)."]}